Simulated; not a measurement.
{"formula": "RuCl2F5", "space_group": "P-1", "property": "band gap", "method": {"name": "HSE06, without phonons or spin–orbit coupling", "program": "dft", "known_error": "In our tests HSE06 and r²SCAN disagreed on which magnets are half-metals, as on Co₂MnSi and Co₂FeSi, and we have no test of one spin's gap against measurement."}, "notes": ["HSE06 exaggerates a metal's splitting of the spins, and can make a half-metal of one that really has no such gap, or no moments.", "The calculation keeps the crystal's symmetry, so it could miss a gap that needs orbitals or charges to order, or atoms to pair.", "Spin–orbit coupling, which is left out, can open a gap in a partly filled 4d or 5d shell.", "The remaining notes are on the crystal's structure and ground state.", "Without a U, r²SCAN+rVV10 can turn an insulating oxide or halide with moments into a metal.", "r²SCAN+rVV10 can give a metal moments that are too large, or that the real one lacks, and can choose the wrong order."], "caution": "The crystal's structure or ground state is in some doubt; see the notes after the results.", "values": {"band_gap_eV": 0.0, "gap_of_one_spin_eV": 0.73}, "structure": {"cell": {"a": 6.106, "b": 7.328, "c": 7.138, "alpha": 96.05, "beta": 81.33, "gamma": 63.02}, "sites": [["Ru", "1a", 0, 0, 0], ["Ru", "1c", 0, 0.5, 0], ["Cl", "2i", 0.3419, 0.0549, 0.454], ["Cl", "2i", 0.3876, 0.4887, 0.4184], ["F", "2i", 0.0435, 0.9007, 0.7411], ["F", "2i", 0.0929, 0.7205, 0.0619], ["F", "2i", 0.1129, 0.3955, 0.2133], ["F", "2i", 0.3184, 0.3375, 0.8463], ["F", "2i", 0.3328, 0.937, 0.9571]], "relaxed_in": "r²SCAN+rVV10", "starting_structure": "a calculated one from the Alexandria database"}, "ground_state": {"method": "r²SCAN+rVV10", "program": "dft", "energy_above_hull_meV_per_atom": 54, "band_gap_eV": 0.0, "magnetic_order": "ferrimagnetic", "kind_of_order_is_decided_in_this_method": false}, "notes_on_the_results": {"notes": ["The bands touch, cross or nearly do, so any gap is under 0.05 eV.", "The band edges aren't followed once the gap has closed, so how far the bands overlap or have crossed is unknown.", "It is a half-metal in HSE06: the spin of the negative moments has a gap of 0.73 eV, with the Fermi level about 0.3 eV above the gap's lower edge.", "In r²SCAN+rVV10 it is a half-metal too.", "The remaining notes are on the crystal's structure and ground state.", "The crystal's relaxation began in space group P-1 with 8 atoms in the primitive cell, and didn't keep that symmetry.", "The pattern of the opposed spins is in doubt, since the order that was lowest in rougher runs seems to lack a change of structure by which the ground state gained.", "The ground state leaves out spin–orbit coupling, which is strong on Ru, and can change or remove the moments, and with them the order and any gap."]}, "run_times": {"this_property": ["HSE06 single point with band energies, 2 runs (16 atoms, 60 k-points, bands at 17 k-points, spin-polarised): 2.6 to 4.8 min each on 16 vCPUs (Intel Xeon).", "PBEsol+U single point, 6 runs (16 atoms, 12 k-points, spin-polarised): 6 to 13 s each on 4 vCPUs (Intel Xeon), summing to 59 s.", "PBEsol+U search for the lowest filling of the orbitals (16 atoms, 12 k-points, spin-polarised, light settings): 50 s on 4 vCPUs (Intel Xeon).", "Together these used 2.1 vCPU-hours."]}}